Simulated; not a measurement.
{"property": "formation energy and charge levels of a defect in a 2D semiconductor or insulator", "host": "monolayer WS₂ (2H)", "formula": "WS2", "defect": "an adatom of Cr", "symbol": "Cr_ad", "series": ["Adatoms on monolayer WS₂, with what is put in changing", "Monolayers with Cr as an adatom, with the host changing"], "method": "Plane-wave PAW DFT in our DFT code, on a free-standing monolayer that repeats only in its plane, with no symmetry and no vibrations. r²SCAN+rVV10 made 114 rough relaxations in a cell of 48 sites at one k-point, from different sites, remade bonds, random moves and net spins, and from the lowest neutral shapes among 120 relaxations in the learned potential PET-MAD and in another. r²SCAN+rVV10 relaxed the lowest few at each charge in the main cell of 108 sites at Γ, and HSE06, which has no dispersion here, relaxed the lowest few of those, and each charge's shape at the next. r²SCAN+rVV10 also tried HSE06's lowest. rev-vdW-DF2 relaxed only r²SCAN+rVV10's lowest, or failing that HSE06's. Each of these three functionals has its own lattice, which is held. Forces were brought under 0.025 eV/Å. The charges from −2 to +2 were tried. The screened hybrid is a single point on HSE06's structure. It is r²SCAN with a share of exact exchange that follows the sheet's calculated screening, from 7% at short range to 100% at long range. Spin–orbit coupling is only in the values that name it, which are single points with any moment along the normal. Each listed charge's lowest state in the main cell was tested by our DFT code's search for lower electronic states. A charged cell is corrected to a lone defect by our own form of the dielectric-slab correction (after Komsa and others, Phys. Rev. X 4, 031044), with r²SCAN+rVV10's static polarisabilities and the far atoms' potentials. VASP 6.6.1 repeated r²SCAN+rVV10's structures as single points.", "lab_check_and_known_error": "This kind missed its lab check for levels, sites and ionisation energies, and passed it for the type of doping. The levels were measured by tunnelling in Mo and W dichalcogenides on substrates, while these sheets are free, and are themselves uncertain by 0.1 to 0.35 eV. With spin–orbit shifts added, HSE06's one-electron levels missed 21 measured depths by 0.30 eV on average (14% of the gap, against a mark of 10%), mostly by being shallower, and ordered 87% of clearly different pairs rightly. Its charge transition levels missed 12 by 0.29 eV (15%), the screened hybrid's by 0.27 (14%), and both ordered only 55% rightly. HSE06 had the measured type of doping in 24 of 26 cases, and the site, shape or spin in 10 of 14, some of them measured on thicker crystals, and two hosts' ionisation energies missed by 3% on average. Before doubtful measurements were set aside those were 25 of 29, 10 of 15 and, for three hosts, 6%. No formation energy was checked against a measurement. In r²SCAN+rVV10, and mostly in Mo and W dichalcogenides, a cell about twice as large moved formation energies and levels by 0.02 eV on average (under 1% of the mean energy or gap), though a shallow carrier's can move by 0.2. In that functional VASP repeated 49 formation energies to 0.02 eV on average (0.7% of their mean size), and 99 levels to under 0.01 eV (0.3% of the gap). In 59 cases from across this kind, a search with three times the starts found an HSE06 state that was over 0.1 eV lower (4% of a typical gap) at 10 of 195 charges, by up to 0.85 eV, though at none in a Mo or W dichalcogenide.", "definitions": "A defect counts as named while its guests stay near their sites and no other atom leaves its own by most of a bond. Other defects of the same atoms, such as swaps, weren't searched in full. Charge transition levels are thermodynamic, between the lowest shapes and spins found at each charge, and include the weakly screened energy of charging a sheet in vacuum. Of the band gaps, only the screened hybrid's and G₀W₀'s have that energy too, so a level just beyond another method's edge (a negative depth) can be inside a free sheet's gap. The screened hybrid's depths can be a few tenths of an eV too large, as its gap is mostly wider than G₀W₀'s and lacks spin–orbit coupling. A substrate or a dielectric would narrow the gap, and make donors and acceptors shallower. A carrier spreads over the cell if its mean weight on the outer half of the atoms is over 60% of that on all. A charge that is only such a carrier isn't counted, and a method that doesn't hold a charge has no value for its levels. A defect that is positive at mid-gap acts as a donor, and one that is negative as an acceptor, while a neutral one may still be a deep trap. There two charges are given where a level lies within 0.1 eV, and a neutral defect's spread carrier counts as given up. The screening length is 2π times the in-plane polarisability. One-electron levels are Kohn–Sham eigenvalues above that method's valence band, aligned by the far atoms with no charge correction. They're among the ten bands on either side of the last filled one, less those that spread over the cell. Without spin or spin–orbit coupling each holds two electrons. HSE06's solid reservoirs have r²SCAN+rVV10's cells, which are scaled to its own minimum unless they hold layers, chains or molecules. In a limit that is rich in one of the host's elements, the monolayer sets the other's, and no further compound is considered. A method in which the monolayer is unstable against its elements has no such limits. Heights count from the bent sheet, and nearest atoms are in Å from the defect's middle, with z along the normal. Moments are Hirshfeld's. A small v is a vacancy.", "notes": ["The functionals differ over magnetic metals, and HSE06 suits them least, so formation energies from metallic Cr are less sure, though the levels don't rest on that. In HSE06, r²SCAN+rVV10 and rev-vdW-DF2 that metal has 3.2, 2.4 and 0.7 μB, and a cohesion of 2.8, 3.7 and 4.3 eV an atom.", "At the charge +2, HSE06 didn't hold a further hole at the defect.", "At the charge -1, r²SCAN+rVV10 didn't hold a further electron at the defect.", "At the charge -2, r²SCAN+rVV10 didn't hold a further electron at the defect."], "host_values": {"lattice_constants_Å": {"HSE06": [3.159], "r²SCAN+rVV10": [3.17], "rev-vdW-DF2": [3.173]}, "bonds_in_HSE06_Å": {"W–S": [2.4]}, "band_gap_eV": {"HSE06": 2.36, "screened hybrid": 2.93, "r²SCAN+rVV10": 1.97, "rev-vdW-DF2": 1.86, "r²SCAN+rVV10 with spin–orbit coupling": 1.71, "G₀W₀ from r²SCAN, on HSE06's structure": 2.7}, "valence_band_from_the_vacuum_eV": {"HSE06": -6.11, "screened hybrid": -6.43, "r²SCAN+rVV10": -5.95, "rev-vdW-DF2": -5.93, "r²SCAN+rVV10 with spin–orbit coupling": -5.72}, "static_screening_length_in_r²SCAN+rVV10_Å": 37.7, "formation_energy_eV_per_formula_unit": {"HSE06": -2.74, "r²SCAN+rVV10": -2.55, "rev-vdW-DF2": -2.49}}, "formation_energy_when_neutral_eV": {"from bcc Cr": {"HSE06": 2.33, "r²SCAN+rVV10": 2.7, "rev-vdW-DF2": 3.25, "r²SCAN+rVV10 in VASP": 2.69}}, "energy_released_as_the_free_neutral_atom_joins_the_sheet_eV": {"HSE06": 0.48, "r²SCAN+rVV10": 1.05, "rev-vdW-DF2": 1.09}, "charge_with_the_Fermi_level_at_mid_gap": {"HSE06": "+1", "screened hybrid": "+1", "r²SCAN+rVV10": "+1", "rev-vdW-DF2": "+1"}, "charges_stable_within_the_gap": {"HSE06": [1, 0], "screened hybrid": [1, 0]}, "charge_transition_levels": [{"transition": "(+1/0)", "from_the_vacuum_eV": {"HSE06": -4.54, "screened hybrid": -4.7, "r²SCAN+rVV10": -4.77, "rev-vdW-DF2": -4.89, "r²SCAN+rVV10 with spin–orbit coupling": -4.78, "r²SCAN+rVV10 in VASP": -4.78}, "above_the_valence_band_eV": {"HSE06": 1.57, "screened hybrid": 1.73, "r²SCAN+rVV10": 1.18, "rev-vdW-DF2": 1.04, "r²SCAN+rVV10 with spin–orbit coupling": 0.94}, "below_the_conduction_band_eV": {"HSE06": 0.79, "screened hybrid": 1.19, "r²SCAN+rVV10": 0.79, "rev-vdW-DF2": 0.82, "r²SCAN+rVV10 with spin–orbit coupling": 0.77}}], "agreement_of_the_methods": "HSE06, r²SCAN+rVV10 and rev-vdW-DF2 agree on the sign of the formation energy from the elements, and span 0.92 eV, or 28% of the largest. HSE06, screened hybrid, r²SCAN+rVV10 and rev-vdW-DF2 agree on its charge at mid-gap. From the vacuum, the 4 functionals' (+1/0) levels span 0.35 eV, or 15% of HSE06's gap.", "states": [{"charge": 1, "method": "HSE06", "net_spin_μB": 5, "structure": "One Cr lies 1.63 Å beyond the sheet's outer plane of atoms, in line with a site of W along the normal, with 3 S at 2.48 Å and 1 W at 3.18 Å.", "largest_moments_μB": ["Cr 4.55", "S 0.07", "S 0.07", "S 0.07"], "Bader_charges_e": ["Cr +0.89"], "one_electron_levels_in_the_gap_eV": {"HSE06": ["2.08: up, empty, 40% on Cr, 31% on S, 29% on W"], "r²SCAN+rVV10 with spin–orbit coupling": ["0.02: filled", "1.36: empty", "1.71: empty"]}, "charge_correction_eV": 0.95, "nearest_atoms": ["Cr 0.00 0.00 3.21", "S 0.00 1.87 1.58", "S 1.62 -0.94 1.59", "S -1.62 -0.94 1.59", "W 0.00 0.00 0.03"], "next_states_found": [{"higher_by_eV": {"HSE06": 0.16}, "net_spin_μB": 5, "structure": "One Cr lies 1.77 Å beyond the sheet's outer plane of atoms, in a hollow, with 3 S at 2.55 Å."}]}, {"charge": 0, "method": "HSE06", "net_spin_μB": 6, "structure": "One Cr lies 1.84 Å beyond the sheet's outer plane of atoms, in line with a site of W along the normal, with 3 S at 2.59 Å and 1 W at 3.39 Å.", "largest_moments_μB": ["Cr 5.01", "W 0.13", "S 0.10", "S 0.10", "S 0.10"], "Bader_charges_e": ["Cr +0.53"], "one_electron_levels_in_the_gap_eV": {"HSE06": ["0.08 (×2): up, filled, 59% on Cr, 26% on W, 15% on S", "0.22: up, filled, 78% on Cr, 11% on W, 10% on S", "0.54 (×2): up, filled, 79% on Cr, 12% on S, 9% on W", "1.90: up, filled, 41% on Cr, 31% on S, 28% on W"], "r²SCAN+rVV10 with spin–orbit coupling": ["0.03: filled", "0.11: filled", "0.40: filled", "0.58 (×2): filled", "1.38: filled"]}, "nearest_atoms": ["Cr 0.00 0.00 3.42", "S 1.59 -0.92 1.60", "S 0.00 1.84 1.60", "S -1.59 -0.92 1.60", "W 0.00 0.00 0.02"], "next_states_found": [{"higher_by_eV": {"HSE06": 0.05}, "net_spin_μB": 6, "structure": "One Cr lies 1.99 Å beyond the sheet's outer plane of atoms, in a hollow, with 3 S at 2.68 Å."}]}], "lowest_neutral_shapes_of_the_search": [{"method": "r²SCAN+rVV10, roughly, in the small cell", "above_the_lowest_eV": 0.0, "net_spin_μB": 6, "structure": "One Cr lies 1.67 Å beyond the sheet's outer plane of atoms, in line with a site of W along the normal, with 3 S at 2.48 Å and 1 W at 3.22 Å."}, {"method": "r²SCAN+rVV10, roughly, in the small cell", "above_the_lowest_eV": 0.13, "net_spin_μB": 6, "structure": "One Cr lies 1.81 Å beyond the sheet's outer plane of atoms, in a hollow, with 3 S at 2.57 Å."}, {"method": "r²SCAN+rVV10, roughly, in the small cell", "above_the_lowest_eV": 0.41, "net_spin_μB": 4, "structure": "One Cr lies 1.37 Å beyond the sheet's outer plane of atoms, in line with a site of W along the normal, with 3 S at 2.34 Å and 1 W at 2.89 Å."}, {"method": "r²SCAN+rVV10, roughly, in the small cell", "above_the_lowest_eV": 1.64, "net_spin_μB": 2, "structure": "One Cr lies 1.11 Å beyond the sheet's outer plane of atoms, in a hollow, with 3 S at 2.18 and 2.21 (×2) Å and 3 W at 3.20 (×2) and 3.27 Å."}], "run_times": ["r²SCAN+rVV10 single point in our DFT code (48 atoms): 13 s on 4 vCPUs (AMD EPYC).", "r²SCAN+rVV10 rough relaxations of the search, up to eight in turn, in our DFT code, 20 runs (49 atoms): 73 to 5,193 s each on 4 vCPUs (AMD EPYC, Intel Xeon).", "relaxations with a learned potential, and not DFT (49 atoms): 7 s on one shared H100.", "relaxations with the learned potential PET-MAD, and not DFT (49 atoms): 160 s on 16 vCPUs (AMD EPYC).", "r²SCAN+rVV10 single point in our DFT code, 4 runs (108 to 109 atoms): 21 to 75 s each on 16 vCPUs (AMD EPYC).", "r²SCAN+rVV10 relaxation in our DFT code, 12 runs (109 atoms): 85 to 588 s each on 16 vCPUs (AMD EPYC, Intel Xeon).", "HSE06 single point in our DFT code (108 atoms): 15 s on one H200.", "HSE06 relaxation in our DFT code, 6 runs (109 atoms): 14 to 17 s each on one H200.", "HSE06 relaxation in our DFT code (109 atoms): 14 s on one H100.", "HSE06 search for a lower electronic state in our DFT code, 2 runs (109 atoms): 30 to 32 s each on one H200.", "r²SCAN+rVV10 search for a lower electronic state in our DFT code, 2 runs (109 atoms): 215 to 297 s each on 16 vCPUs (AMD EPYC, Intel Xeon).", "screened hybrid single point in our DFT code (108 atoms): 20 s on one H200.", "screened hybrid single point with a search for a lower electronic state in our DFT code, 2 runs (109 atoms): 65 to 71 s each on one H200.", "rev-vdW-DF2 single point in our DFT code (108 atoms): 19 s on 16 vCPUs (AMD EPYC).", "rev-vdW-DF2 relaxation with a search for a lower electronic state in our DFT code, 2 runs (109 atoms): 104 to 137 s each on 16 vCPUs (AMD EPYC).", "r²SCAN+rVV10 spin–orbit single point in our DFT code (108 atoms): 9 s on one H200.", "r²SCAN+rVV10 spin–orbit single point with a search for a lower electronic state in our DFT code, 2 runs (109 atoms): 26 to 28 s each on one H200.", "HSE06 search for a lower electronic state in our DFT code (109 atoms): 882 s on 32 vCPUs (Intel Xeon)."]}